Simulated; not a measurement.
{"formula": "Ca4Ni3CoSi8O24", "space_group": "P2", "property": "magnetic ground state among collinear orders", "method": {"name": "r²SCAN+U (U = 2.4 eV on Ni and 2.3 eV on Co)", "program": "dft", "known_error": "On oxides and halides with a U in our tests, it told rightly whether a magnet has a net moment or is an antiferromagnet in 158 of 184, missed measured ordered moments by 0.3 μB on average, and gave an order to 10 of 11 that really have none. Its competing phases and elements may have used any of our builds. Put on one zero, their energies agreed within 0.13 meV per atom in nine of ten, but about one magnetic run in fifty ended in another state."}, "notes": ["The moments are spins alone, and a site's is that within a sphere whose radius is about 0.4 of its atom's shortest bond.", "A label such as Ni1 counts that element's sites, in the structure's order.", "In our tests on oxides, the gap in r²SCAN with a U missed measured ones by 0.5 eV on average, and was about as often too wide as too narrow."], "caution": "Some of these results are doubtful; see the notes after them.", "values": {"magnetic_order": "ferrimagnetic", "kind_of_order_is_decided_in_this_method": true, "net_moment_μB_per_formula_unit": 1.0, "magnetisation_T": 0.027, "site_moments_μB": {"Ni1": -1.73, "Ni2": 1.73, "Ni3": -1.73, "Co": 2.63, "O5": 0.05, "O6": -0.06, "O7": 0.05, "O8": -0.06}, "list_of_orders": [{"order": "the ground state's order (spins opposed in none of the Ni1–Ni3 pairs at 3.08 Å, none of the Co–Ni2 pairs at 3.08 Å, all of the Ni1–Ni2 pairs at 5.64 Å and all of the Co–Ni3 pairs at 5.65 Å)", "energy_meV_per_magnetic_atom": -1.7}, {"order": "spins opposed in none of the Ni1–Ni3 pairs at 3.08 Å, none of the Co–Ni2 pairs at 3.08 Å, all of the Ni1–Ni2 pairs at 5.64 Å and none of the Co–Ni3 pairs at 5.65 Å", "energy_meV_per_magnetic_atom": -0.9}, {"order": "spins opposed in none of the Ni1–Ni3 pairs at 3.08 Å, none of the Co–Ni2 pairs at 3.08 Å, half of the Ni1–Ni2 pairs at 5.64 Å and half of the Co–Ni3 pairs at 5.65 Å", "energy_meV_per_magnetic_atom": -0.9}, {"order": "parallel spins", "energy_meV_per_magnetic_atom": 0}, {"order": "spins opposed in all of the Ni1–Ni3 pairs at 3.08 Å, none of the Co–Ni2 pairs at 3.08 Å, all of the Ni1–Ni2 pairs at 5.64 Å and all of the Co–Ni3 pairs at 5.65 Å", "energy_meV_per_magnetic_atom": 0.2}, {"order": "Co opposed to Ni (spins opposed in none of the Ni1–Ni3 pairs at 3.08 Å, all of the Co–Ni2 pairs at 3.08 Å, none of the Ni1–Ni2 pairs at 5.64 Å and all of the Co–Ni3 pairs at 5.65 Å)", "energy_meV_per_magnetic_atom": 0.9}]}, "structure": {"cell": {"a": 5.24, "b": 8.91, "c": 9.759, "beta": 105.36}, "sites": [["Ca", "1a", 0, 0, 0], ["Ca", "1b", 0, 0.9042, 0.5], ["Ca", "1c", 0.5, 0.4053, 0], ["Ca", "1d", 0.5, 0.5013, 0.5], ["Ni", "1a", 0, 0.6118, 0], ["Ni", "1b", 0, 0.2947, 0.5], ["Ni", "1c", 0.5, 0.7935, 0], ["Co", "1d", 0.5, 0.1123, 0.5], ["Si", "2e", 0.1915, 0.2967, 0.212], ["Si", "2e", 0.1911, 0.6091, 0.7131], ["Si", "2e", 0.3072, 0.1101, 0.7879], ["Si", "2e", 0.3088, 0.7946, 0.2864], ["O", "2e", 0.1071, 0.2217, 0.8525], ["O", "2e", 0.1089, 0.6827, 0.3509], ["O", "2e", 0.21, 0.454, 0.1385], ["O", "2e", 0.2107, 0.4518, 0.6396], ["O", "2e", 0.2186, 0.1161, 0.6174], ["O", "2e", 0.2232, 0.789, 0.1157], ["O", "2e", 0.2756, 0.292, 0.3827], ["O", "2e", 0.2768, 0.6157, 0.8838], ["O", "2e", 0.2902, 0.9519, 0.3597], ["O", "2e", 0.2905, 0.9523, 0.8613], ["O", "2e", 0.3935, 0.1848, 0.1491], ["O", "2e", 0.3912, 0.7213, 0.6491]], "relaxed_in": "r²SCAN+U (U = 2.4 eV on Ni and 2.3 eV on Co)", "starting_structure": "a calculated one from the Materials Project"}, "ground_state": {"method": "r²SCAN+U", "program": "dft", "energy_above_hull_meV_per_atom": 0}, "notes_on_the_results": {"notes": ["By their coarse meshes of k-points, the list's energies can be several meV off.", "Spins are parallel out to 5.24 Å, and opposed in all of the Ni1–Ni2 pairs at 5.64 Å and in all of the Co–Ni3 pairs at 5.65 Å.", "This is the lowest state found from 33 collinear starts. The list's distances and energies, per Ni or Co atom, are from rougher runs with fewer k-points, on the structure relaxed from parallel spins. With the full k-points, and relaxed only where that promised a gain, this state lies 1.7 meV per Ni or Co atom below parallel spins. Relaxing this order promised next to no gain, so its structure is the one to which the parallel start relaxed. The list leaves out further states, from −0.8 up.", "The electrons with a U may settle in several states, and this is the lowest that a search found in this cell."]}}